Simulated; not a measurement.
{"material": "amorphous Si₄₁Ge₁₇Te₄₂", "nominal_atomic_percent": {"Ge": 17.0, "Si": 41.0, "Te": 42.0}, "how_its_cells_were_made": "A learned potential (a NEP) cooled 6 melts of about 100 atoms (starting temperature 1200 K) at 0.7 K/ps, under 0.3 GPa, and another, PET-MAD, annealed them. VASP, in r²SCAN+rVV10 without spin, then relaxed each glass's atoms and volume at 0 K. The melts were cooled under a load, which was chosen to bring six trial glasses near their measured densities. So fast a quench leaves more disorder than a real glass has, and the composition may really crystallise or unmix.", "cell": "Number 1 of 6. One cell's values scatter about the glass's.", "atoms_in_the_cell": {"Ge": 17, "Si": 41, "Te": 42}, "structure": {"method": "A learned potential's quench, last relaxed in r²SCAN+rVV10 by our DFT code.", "cubic_cell_side_angstrom": 14.331, "positions_angstrom": {"Ge": [[2.19, 8.8, 13.57], [6.24, 12.85, 12.46], [9.21, 10.18, 12.57], [13.88, 5.21, 12.75], [1.12, 13.18, 7.6], [10.35, 1.27, 6.14], [9.12, 4.71, 3.48], [7.95, 5.04, 10.7], [0.89, 10.54, 12.32], [7.12, 6.28, 3.11], [1.76, 12.09, 4.14], [7.03, 10.92, 13.92], [4.15, 0.62, 9.4], [0.51, 4.68, 9.04], [0.41, 5.41, 5.27], [1.89, 2.03, 3.95], [6.43, 4.77, 6.33]], "Si": [[0.59, 2.22, 8.78], [5.33, 3.04, 3.02], [4.5, 0.22, 0.84], [5.45, 5.03, 1.75], [3.43, 3.55, 12.78], [3.06, 12.73, 0.53], [12.23, 7.15, 4.55], [8.58, 9.85, 3.99], [2.52, 11.35, 8.34], [13.93, 14.27, 1.22], [5.31, 0.66, 13.04], [4.31, 12.47, 9.39], [5.25, 2.9, 5.37], [14.16, 0.78, 10.51], [9.58, 8.13, 11.27], [11.34, 9.0, 5.54], [5.48, 4.38, 13.74], [4.2, 11.91, 11.61], [13.23, 10.95, 13.66], [3.56, 1.42, 11.66], [0.65, 1.52, 14.15], [12.03, 12.04, 5.76], [1.48, 0.42, 12.22], [12.46, 2.16, 11.32], [2.22, 12.54, 12.65], [0.6, 3.97, 3.37], [14.29, 12.91, 5.52], [1.18, 12.61, 1.87], [2.36, 1.04, 7.82], [12.83, 1.04, 3.01], [5.47, 12.45, 3.37], [3.01, 2.53, 6.04], [7.7, 12.97, 10.53], [2.25, 3.11, 0.42], [13.37, 2.96, 13.27], [3.48, 1.96, 2.07], [11.98, 5.85, 11.41], [0.01, 0.76, 4.73], [6.49, 13.96, 1.96], [1.5, 5.07, 1.51], [6.2, 1.66, 8.61]], "Te": [[8.38, 0.99, 9.76], [8.48, 12.71, 1.05], [3.13, 9.86, 4.31], [1.96, 5.32, 11.44], [10.65, 0.1, 3.67], [11.14, 10.7, 3.6], [6.22, 6.34, 12.34], [8.96, 8.58, 6.15], [7.53, 1.83, 2.65], [12.59, 3.5, 2.58], [5.66, 7.0, 5.23], [10.23, 13.12, 7.15], [0.28, 10.31, 1.4], [13.33, 2.1, 6.68], [6.77, 1.06, 6.2], [1.14, 9.79, 9.8], [3.79, 13.57, 4.97], [7.53, 8.68, 1.98], [10.03, 12.02, 10.86], [14.08, 6.65, 0.52], [9.86, 6.05, 12.82], [0.31, 7.75, 4.11], [7.05, 2.51, 13.04], [12.82, 10.08, 7.22], [10.75, 6.71, 2.64], [7.0, 11.44, 5.06], [4.42, 9.49, 12.23], [4.52, 10.87, 1.51], [2.45, 4.96, 6.91], [3.46, 6.57, 1.98], [9.04, 4.59, 6.17], [6.59, 11.65, 8.69], [12.32, 13.31, 13.85], [12.41, 5.52, 6.44], [11.68, 3.95, 9.71], [11.26, 9.47, 14.16], [7.95, 7.5, 9.48], [5.72, 4.2, 8.86], [13.5, 13.01, 9.38], [11.98, 8.05, 10.26], [10.94, 2.29, 13.36], [2.96, 9.23, 7.05]]}}, "density": {"method": "The volume that VASP's r²SCAN+rVV10 gave after the learned potential's quench.", "known_error": "It was about 4% under the measured density in 32 chalcogenide glasses and films.", "g_per_cm3": 4.37}, "thermal_conductivity": {"method": "Calculated by the harmonic theory of Allen and Feldman, in r²SCAN+rVV10 without spin, by our plane-wave PAW DFT code. That relaxed the cell's atoms again at its volume, to 0.003 eV/Å, and found its force constants by perturbation theory, at 300 eV and Γ. They were interpolated to 4×4×4 wavevectors, with the long-ranged forces of the Born charges. A mode's diffusivity sums its couplings to the others by the heat flux, and we gave that sum's delta function a Gaussian's standard deviation of 0.48 meV, which is four spacings of the lower half of the modes. The modes have Bose–Einstein statistics, and the structure is frozen at every temperature. Anharmonicity, the long free paths of sound waves, any electrons' heat and a film's interfaces are left out.", "known_error": "It usually reads low, and it failed its check on changes. For about 35 chalcogenide glasses and films at room temperature, it gave a median of about 0.75 of the measured value, and 0.6 to 1.15 for eight in ten. Most bulk selenides read about 0.7, as did Ge₂Sb₂Te₅, the best-measured film, while one laboratory's films and two Te-rich glasses mostly read high. It followed the changes among bulk Ge–Ga–Se glasses, but among like tellurides it did worse than assuming none. Other temperatures are unchecked, and many such glasses soften or crystallise below 600 K.", "at_300_k_w_per_m_k": 0.149, "along_x_y_and_z_at_300_k_w_per_m_k": [0.136, 0.138, 0.172], "by_temperature_w_per_m_k": {"100 K": 0.129, "150 K": 0.14, "200 K": 0.145, "250 K": 0.147, "300 K": 0.149, "400 K": 0.151, "500 K": 0.151, "600 K": 0.152}}, "dielectric_response": {"method": "Perturbation theory in r²SCAN+rVV10 by our DFT code, on one shifted k-point, with the ions' part from the harmonic modes at Γ. One soft mode can dominate that part in a cell.", "known_error": "These weren't checked against measurements, and defect levels in a quenched cell's gap can inflate them. In 99 chalcogenide cells the electronic constant was a median 6% above that of a method in VASP, and the static one 9%. In this cell, the program warned that the k-points may be too few for this response.", "electronic_dielectric_constant": 12.9, "static_dielectric_constant": 16.3, "mean_born_charges_e": {"Ge": 1.22, "Si": 0.74, "Te": -1.22}}, "run_times": ["r²SCAN+rVV10 relaxation, perturbation theory with a field and Allen–Feldman sums in our DFT code (100 atoms): 822 s on 16 vCPUs (AMD EPYC)."]}